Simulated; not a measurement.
{"formula": "CsNa2CuS2", "space_group": "I4/mmm", "property": "refractive index and optical absorption", "method": {"name": "r²SCAN+rVV10 by independent particles, moved to HSE06's gap, without excitons, local fields, phonons or spin–orbit coupling", "program": "dft", "known_error": "In our tests on 54 crystals with direct gaps over 1.2 eV, it missed the refractive index measured below the gap by 3% on average, while Abbe numbers were about a quarter too high, and absorption near the edge was often only half the measured."}, "notes": ["The onsets share the error of HSE06's gap. In our tests on 80 compounds of Cu or Ag, HSE06 missed the measured gap by 0.35 eV on average, and was usually too narrow.", "The remaining notes are on the crystal's structure and ground state.", "r²SCAN+rVV10 puts Cu's and Ag's filled d levels too high, so such a compound's gap is typically 0.6 to 1.1 eV too narrow, and can close."], "values": {"refractive_index_at_long_wavelengths": 1.89, "electronic_permittivity": 3.59, "refractive_index_at_589_nm": 1.96, "refractive_index_at_589_nm_by_polarisation": {"across c": 1.91, "along c": 2.06}, "birefringence_at_long_wavelengths": 0.13, "birefringence_at_589_nm": 0.149, "abbe_number": 18, "onset_of_direct_absorption_at_1_per_μm_eV": 4.06, "onset_above_band_gap_eV": 0.77, "onset_of_direct_absorption_at_10_per_μm_eV": 4.36, "direct_absorption_at_589_nm_per_μm": 0, "efficiency_of_an_ideal_solar_cell_0.5_μm_thick_by_direct_absorption_percent": 0.0}, "structure": {"cell": {"a": 4.912, "c": 13.533}, "sites": [["Cs", "2a", 0, 0, 0], ["Na", "4d", 0, 0.5, 0.25], ["Cu", "2b", 0, 0, 0.5], ["S", "4e", 0, 0, 0.3445]], "relaxed_in": "r²SCAN+rVV10", "starting_structure": "a calculated one, made by putting other elements into a structure from the Materials Project or the Crystallography Open Database and relaxing it with the learned potential PET-OMat"}, "ground_state": {"method": "r²SCAN+rVV10", "program": "dft", "energy_above_hull_meV_per_atom": 10, "magnetic_order": "none"}, "notes_on_the_results": {"notes": ["Every transition is moved up by 0.89 eV, which makes the least direct gap 3.83 eV, as in HSE06. The band gap in HSE06 is 3.29 eV, and without phonons nothing is absorbed between the two.", "The transition across r²SCAN+rVV10's least direct gap, at Γ, is forbidden or nearly so: its Kane energy 2|p|²/m is under 0.01 eV. The first transition at that point whose mean Kane energy is 1 eV or more lies 0.79 eV higher.", "The polarisations' onsets lie close together: their spread, from where one reaches 1 per μm to where all do, is 0.05 eV.", "Up to 11 eV, the mean ε₂, smoothed by 0.1 eV, has peaks of 5.7 at 6.7 eV and 3.3 at 9.4 eV.", "The remaining notes are on the crystal's structure and ground state.", "The crystal's relaxation began in space group I4mm with 6 atoms in the primitive cell, and ended within 0.03 Å of the higher symmetry of space group I4/mmm."]}, "run_times": {"this_property": ["HSE06 single point with band energies, 2 runs (6 atoms, 75 k-points): 9 s (bands at 1 k-point) and 16 s (bands at 5 k-points) on 16 vCPUs.", "r²SCAN+rVV10 single point with independent-particle optics (6 atoms, 100 k-points, 50-point k-mesh for the optics, 59 bands, k·p interpolation between the k-points): 22 s on 4 vCPUs (AMD EPYC).", "r²SCAN+rVV10 single point with independent-particle optics (6 atoms, 100 k-points, 1 k-point for the optics, 14 empty bands): 19 s on 4 vCPUs (AMD EPYC).", "Together these used 9.4 vCPU-minutes."]}}